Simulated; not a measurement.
{"series": "X–H → bare X + H in a nearby bond (X is the site's own atom), at the dangling bond that H102 leaves in a stack of HfO₂/SiO₂ on Si(001), and in stacks of the same bonding, by the channel's share of Ge", "what_changes": "the channel's share of Ge", "about": "These values are gathered from the members' own records, and the series may have further members that aren't given here. A pair of members is compared in the methods that have both. The methods disagree on it if two put it in opposite orders, each by more than any stated margin, and it's otherwise too close to tell if one is within that margin. Signs are counted likewise. A percentage is null where the mean size is within the margin. Agreement between methods doesn't show that they're right.", "quantities": [{"quantity": "the barrier from the start, in eV", "methods_and_checks": ["Plane-wave PAW DFT, with waves that fade out about a cutoff of 510 eV and end at 561, the one k-point (¼, ¼, ¼) and 0.01 eV of Gaussian smearing. A learned potential proposed each route, and r²SCAN and HSE06 each relaxed its ends and its elastic band, unless a member's note says otherwise. The other hybrids are single points on HSE06's path, and the other functionals on r²SCAN's. Each member has its own lowest route, so the partner atoms can differ, as well as what the series changes. A route has a start and an end. Each is this route's own local minimum, with the reactants or the products side by side, and their lowest form can lie well under it. Against 10 measured activation energies of H₂'s reaction with dangling bonds and of the H's loss, with zero-point terms, HSE06 was 0.35 eV off on average (16% of their size). That missed our marks, but beat predicting no change between like cases. The others' mean misses were: HISS 0.36 eV (17%), r²SCAN 0.39 eV (18%). At the Si and Ge of a channel, its barriers counted from H₂ in the gas were on average 0.33 eV too low (21%), and its energies to free an H atom 0.48 eV too high (18%). Some of the measured barriers count from H₂ dissolved in the oxide, which could move that first error by 0.1 eV (6%) either way. Those are all in Si, SiGe, SiC or SiO₂, and no other material's, passivant's or step's energy was checked."], "members": [{"member": "0%: a dangling bond on Si, backed by two Si and one O, with Si", "note": "In r²SCAN another route's end, with the products placed otherwise, lies 0.13 eV under this one's, so the barrier from there is that much higher.", "HSE06": 3.09, "HISS": 3.36, "r²SCAN": 3.01, "RPBE": 2.85}, {"member": "25%: a dangling bond on Si, backed by one Ge, one O and one Si, with Si₀.₇₅Ge₀.₂₅", "HSE06": 3.2, "HISS": 3.48, "r²SCAN": 3.12, "RPBE": 2.94}, {"member": "50%: a dangling bond on Si, backed by one Ge, one O and one Si, with Si₀.₅Ge₀.₅", "HSE06": 3.16, "HISS": 3.43, "r²SCAN": 3.08, "RPBE": 2.91}], "agreement": {"margin": 0.05, "all methods": {"on_each_member's_sign": {"agree": 3, "disagree": 0}, "on_each_pair's_order": {"agree": 2, "disagree": 0, "too_close_to_tell": 1}}, "HISS against HSE06": {"on_each_member's_sign": {"agree": 3, "disagree": 0}, "on_each_pair's_order": {"agree": 2, "disagree": 0, "too_close_to_tell": 1}, "mean_difference": 0.273, "mean_absolute_difference_as_percent_of_the_mean_size": 8.7, "mean_absolute_difference_in_changes_between_members_as_percent_of_their_mean_size": 9.1}, "r²SCAN against HSE06": {"on_each_member's_sign": {"agree": 3, "disagree": 0}, "on_each_pair's_order": {"agree": 2, "disagree": 0, "too_close_to_tell": 1}, "mean_difference": -0.08, "mean_absolute_difference_as_percent_of_the_mean_size": 2.5, "mean_absolute_difference_in_changes_between_members_as_percent_of_their_mean_size": 0.0}, "RPBE against HSE06": {"on_each_member's_sign": {"agree": 3, "disagree": 0}, "on_each_pair's_order": {"agree": 2, "disagree": 0, "too_close_to_tell": 1}, "mean_difference": -0.25, "mean_absolute_difference_as_percent_of_the_mean_size": 7.9, "mean_absolute_difference_in_changes_between_members_as_percent_of_their_mean_size": 18.2}}}, {"quantity": "the reverse barrier, in eV", "methods_and_checks": ["Plane-wave PAW DFT, with waves that fade out about a cutoff of 510 eV and end at 561, the one k-point (¼, ¼, ¼) and 0.01 eV of Gaussian smearing. A learned potential proposed each route, and r²SCAN and HSE06 each relaxed its ends and its elastic band, unless a member's note says otherwise. The other hybrids are single points on HSE06's path, and the other functionals on r²SCAN's. Each member has its own lowest route, so the partner atoms can differ, as well as what the series changes. A route has a start and an end. Each is this route's own local minimum, with the reactants or the products side by side, and their lowest form can lie well under it. Against 10 measured activation energies of H₂'s reaction with dangling bonds and of the H's loss, with zero-point terms, HSE06 was 0.35 eV off on average (16% of their size). That missed our marks, but beat predicting no change between like cases. The others' mean misses were: HISS 0.36 eV (17%), r²SCAN 0.39 eV (18%). At the Si and Ge of a channel, its barriers counted from H₂ in the gas were on average 0.33 eV too low (21%), and its energies to free an H atom 0.48 eV too high (18%). Some of the measured barriers count from H₂ dissolved in the oxide, which could move that first error by 0.1 eV (6%) either way. Those are all in Si, SiGe, SiC or SiO₂, and no other material's, passivant's or step's energy was checked."], "members": [{"member": "0%: a dangling bond on Si, backed by two Si and one O, with Si", "note": "In r²SCAN another route's end, with the products placed otherwise, lies 0.13 eV under this one's, so the barrier from there is that much higher.", "HSE06": 0.68, "HISS": 0.74, "r²SCAN": 0.67, "RPBE": 0.62}, {"member": "25%: a dangling bond on Si, backed by one Ge, one O and one Si, with Si₀.₇₅Ge₀.₂₅", "HSE06": 0.85, "HISS": 0.95, "r²SCAN": 0.83, "RPBE": 0.77}, {"member": "50%: a dangling bond on Si, backed by one Ge, one O and one Si, with Si₀.₅Ge₀.₅", "HSE06": 0.85, "HISS": 0.95, "r²SCAN": 0.84, "RPBE": 0.77}], "agreement": {"margin": 0.05, "all methods": {"on_each_member's_sign": {"agree": 3, "disagree": 0}, "on_each_pair's_order": {"agree": 2, "disagree": 0, "too_close_to_tell": 1}}, "HISS against HSE06": {"on_each_member's_sign": {"agree": 3, "disagree": 0}, "on_each_pair's_order": {"agree": 2, "disagree": 0, "too_close_to_tell": 1}, "mean_difference": 0.0867, "mean_absolute_difference_as_percent_of_the_mean_size": 10.9, "mean_absolute_difference_in_changes_between_members_as_percent_of_their_mean_size": 23.5}, "r²SCAN against HSE06": {"on_each_member's_sign": {"agree": 3, "disagree": 0}, "on_each_pair's_order": {"agree": 2, "disagree": 0, "too_close_to_tell": 1}, "mean_difference": -0.0133, "mean_absolute_difference_as_percent_of_the_mean_size": 1.7, "mean_absolute_difference_in_changes_between_members_as_percent_of_their_mean_size": 5.9}, "RPBE against HSE06": {"on_each_member's_sign": {"agree": 3, "disagree": 0}, "on_each_pair's_order": {"agree": 2, "disagree": 0, "too_close_to_tell": 1}, "mean_difference": -0.0733, "mean_absolute_difference_as_percent_of_the_mean_size": 9.2, "mean_absolute_difference_in_changes_between_members_as_percent_of_their_mean_size": 11.8}}}, {"quantity": "the reaction energy, in eV", "methods_and_checks": ["Plane-wave PAW DFT, with waves that fade out about a cutoff of 510 eV and end at 561, the one k-point (¼, ¼, ¼) and 0.01 eV of Gaussian smearing. A learned potential proposed each route, and r²SCAN and HSE06 each relaxed its ends and its elastic band, unless a member's note says otherwise. The other hybrids are single points on HSE06's path, and the other functionals on r²SCAN's. Each member has its own lowest route, so the partner atoms can differ, as well as what the series changes. A route has a start and an end. Each is this route's own local minimum, with the reactants or the products side by side, and their lowest form can lie well under it. Against 10 measured activation energies of H₂'s reaction with dangling bonds and of the H's loss, with zero-point terms, HSE06 was 0.35 eV off on average (16% of their size). That missed our marks, but beat predicting no change between like cases. The others' mean misses were: HISS 0.36 eV (17%), r²SCAN 0.39 eV (18%). At the Si and Ge of a channel, its barriers counted from H₂ in the gas were on average 0.33 eV too low (21%), and its energies to free an H atom 0.48 eV too high (18%). Some of the measured barriers count from H₂ dissolved in the oxide, which could move that first error by 0.1 eV (6%) either way. Those are all in Si, SiGe, SiC or SiO₂, and no other material's, passivant's or step's energy was checked."], "members": [{"member": "0%: a dangling bond on Si, backed by two Si and one O, with Si", "note": "In r²SCAN another route's end, with the products placed otherwise, lies 0.13 eV under this one's, so the barrier from there is that much higher.", "HSE06": 2.41, "HISS": 2.62, "r²SCAN": 2.34, "RPBE": 2.22}, {"member": "25%: a dangling bond on Si, backed by one Ge, one O and one Si, with Si₀.₇₅Ge₀.₂₅", "HSE06": 2.34, "HISS": 2.53, "r²SCAN": 2.29, "RPBE": 2.18}, {"member": "50%: a dangling bond on Si, backed by one Ge, one O and one Si, with Si₀.₅Ge₀.₅", "HSE06": 2.3, "HISS": 2.49, "r²SCAN": 2.24, "RPBE": 2.14}], "agreement": {"margin": 0.05, "all methods": {"on_each_member's_sign": {"agree": 3, "disagree": 0}, "on_each_pair's_order": {"agree": 1, "disagree": 0, "too_close_to_tell": 2}}, "HISS against HSE06": {"on_each_member's_sign": {"agree": 3, "disagree": 0}, "on_each_pair's_order": {"agree": 2, "disagree": 0, "too_close_to_tell": 1}, "mean_difference": 0.197, "mean_absolute_difference_as_percent_of_the_mean_size": 8.4, "mean_absolute_difference_in_changes_between_members_as_percent_of_their_mean_size": 18.2}, "r²SCAN against HSE06": {"on_each_member's_sign": {"agree": 3, "disagree": 0}, "on_each_pair's_order": {"agree": 1, "disagree": 0, "too_close_to_tell": 2}, "mean_difference": -0.06, "mean_absolute_difference_as_percent_of_the_mean_size": 2.6, "mean_absolute_difference_in_changes_between_members_as_percent_of_their_mean_size": 18.2}, "RPBE against HSE06": {"on_each_member's_sign": {"agree": 3, "disagree": 0}, "on_each_pair's_order": {"agree": 1, "disagree": 0, "too_close_to_tell": 2}, "mean_difference": -0.17, "mean_absolute_difference_as_percent_of_the_mean_size": 7.2, "mean_absolute_difference_in_changes_between_members_as_percent_of_their_mean_size": 27.3}}}, {"quantity": "the top's height over the separated reactants, with the site neutral, any molecule in the gas and any carrier at the band edge of the material that each member names, in eV", "methods_and_checks": ["Plane-wave PAW DFT, with waves that fade out about a cutoff of 510 eV and end at 561, the one k-point (¼, ¼, ¼) and 0.01 eV of Gaussian smearing. A learned potential proposed each route, and r²SCAN and HSE06 each relaxed its ends and its elastic band, unless a member's note says otherwise. The other hybrids are single points on HSE06's path, and the other functionals on r²SCAN's. Each member has its own lowest route, so the partner atoms can differ, as well as what the series changes. A route has a start and an end. Each is this route's own local minimum, with the reactants or the products side by side, and their lowest form can lie well under it. Against 10 measured activation energies of H₂'s reaction with dangling bonds and of the H's loss, with zero-point terms, HSE06 was 0.35 eV off on average (16% of their size). That missed our marks, but beat predicting no change between like cases. The others' mean misses were: HISS 0.36 eV (17%), r²SCAN 0.39 eV (18%). At the Si and Ge of a channel, its barriers counted from H₂ in the gas were on average 0.33 eV too low (21%), and its energies to free an H atom 0.48 eV too high (18%). Some of the measured barriers count from H₂ dissolved in the oxide, which could move that first error by 0.1 eV (6%) either way. Those are all in Si, SiGe, SiC or SiO₂, and no other material's, passivant's or step's energy was checked."], "members": [{"member": "0%: a dangling bond on Si, backed by two Si and one O, with Si", "note": "In r²SCAN another route's end, with the products placed otherwise, lies 0.13 eV under this one's, so the barrier from there is that much higher.", "HSE06": 3.09, "HISS": 3.36, "r²SCAN": 3.01, "RPBE": 2.85}, {"member": "25%: a dangling bond on Si, backed by one Ge, one O and one Si, with Si₀.₇₅Ge₀.₂₅", "HSE06": 3.2, "HISS": 3.48, "r²SCAN": 3.12, "RPBE": 2.94}, {"member": "50%: a dangling bond on Si, backed by one Ge, one O and one Si, with Si₀.₅Ge₀.₅", "HSE06": 3.16, "HISS": 3.43, "r²SCAN": 3.08, "RPBE": 2.91}], "agreement": {"margin": 0.05, "all methods": {"on_each_member's_sign": {"agree": 3, "disagree": 0}, "on_each_pair's_order": {"agree": 2, "disagree": 0, "too_close_to_tell": 1}}, "HISS against HSE06": {"on_each_member's_sign": {"agree": 3, "disagree": 0}, "on_each_pair's_order": {"agree": 2, "disagree": 0, "too_close_to_tell": 1}, "mean_difference": 0.273, "mean_absolute_difference_as_percent_of_the_mean_size": 8.7, "mean_absolute_difference_in_changes_between_members_as_percent_of_their_mean_size": 9.1}, "r²SCAN against HSE06": {"on_each_member's_sign": {"agree": 3, "disagree": 0}, "on_each_pair's_order": {"agree": 2, "disagree": 0, "too_close_to_tell": 1}, "mean_difference": -0.08, "mean_absolute_difference_as_percent_of_the_mean_size": 2.5, "mean_absolute_difference_in_changes_between_members_as_percent_of_their_mean_size": 0.0}, "RPBE against HSE06": {"on_each_member's_sign": {"agree": 3, "disagree": 0}, "on_each_pair's_order": {"agree": 2, "disagree": 0, "too_close_to_tell": 1}, "mean_difference": -0.25, "mean_absolute_difference_as_percent_of_the_mean_size": 7.9, "mean_absolute_difference_in_changes_between_members_as_percent_of_their_mean_size": 18.2}}}]}